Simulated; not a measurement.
{"formula": "CaAu5Al", "space_group": "I-4m2", "property": "orbital make-up of the electronic states", "method": {"name": "r²SCAN, with Löwdin's projections of the states", "program": "our DFT code", "known_error": "In our tests on 61 crystals, our DFT code and VASP agreed within 0.05 eV on a centre and 1 point on a share nine times in ten, but another choice of orbitals often changes a share by 10 to 60% of itself, and typically moves a centre by 0.1 eV, or by 0.3 for an early metal's d and 0.7 for a metal's p."}, "notes": ["Our DFT code projects the states on free atoms' orbitals, made orthogonal by Löwdin's method, and our own script averages over energy, so counts and shares are approximate.", "A shell's centre is the mean energy of the middle 80% of its filled states, over all its element's atoms, and its marks are the means around their 10% and 90% points. Its count includes its share of the bonds, so a formally empty shell has one too.", "Energies are from the Fermi level, and states are counted down to −12 eV, or −17 for Al 3p. A shell may have gaps between its marks, so its centre is a mean and needn't be a level. Weight in a distant band can pull a mark far out, and the centre too.", "Densities of states are of both spins, and are converged to about 5%, except beside narrow peaks and in dips. Those at the Fermi level are averaged over about 0.1 eV, so beside a steep edge they take in its tail.", "The empty d shell of Ca is projected on for the shares, and not for the counts.", "The d shell of Ca is wide enough to take in part of the neighbours' states, so its weight at the Fermi level can be too high.", "These states are calculated without spin–orbit coupling, which would split Au 5d."], "caution": "Some of these results are doubtful; see the notes after them.", "structure": {"cell": {"a": 7.071, "c": 5.288}, "sites": [["Ca", "2a", 0, 0, 0], ["Au", "2c", 0, 0.5, 0.25], ["Au", "8g", 0.3021, 0.3021, 0], ["Al", "2d", 0, 0.5, 0.75]], "relaxed_in": "r²SCAN", "starting_structure": "a calculated one, made by putting other elements into a structure from the Materials Project or the Crystallography Open Database and relaxing it with the learned potential PET-OMat"}, "values": {"filled_shells": {"Au 5d": {"electrons_per_atom": 9.7, "centre_eV": -4.79, "lower_mark_eV": -6.5, "upper_mark_eV": -2.9}, "Al 3p": {"electrons_per_atom": 2.6, "centre_eV": -4.12, "lower_mark_eV": -7.3, "upper_mark_eV": -0.6}}, "states_at_the_fermi_level_per_eV_per_atom": 0.33, "mean_states_per_eV_per_atom_in_ranges_from_the_fermi_level": {"−1.5 to 0 eV": 0.27, "−0.3 to 0 eV": 0.33, "0 to 0.3 eV": 0.3, "0 to 1.5 eV": 0.33}, "shares_at_the_fermi_level_percent": {"Al 3p": 20, "Ca 3d": 17, "Au 5d": 17, "the rest": 46}, "states_at_the_fermi_level_per_eV_per_atom_of_its_element": {"Ca 3d": 0.4, "Au 5d": 0.077, "Al 3p": 0.46}}, "ground_state": {"method": "r²SCAN", "program": "our DFT code", "energy_above_hull_meV_per_atom": 13, "magnetic_order": "none"}, "notes_on_the_results": {"notes": ["Within 1.5 eV of the Fermi level the density of states, per eV and atom and averaged over about 0.1 eV, is highest (0.39) at +1.00 eV. Within 1.5 eV of the Fermi level it is lowest (0.16) at −1.00 eV.", "The rest of the states lies in shells that aren't named, such as most elements' outer s, or in no orbital, as between the atoms. At the Fermi level it is so large that the named shells are a poor description. Most metals' empty p shells aren't projected on, so their neighbours' counts and shares take in part of that weight."]}, "run_times": {"this_property": ["Our DFT code, r²SCAN single point with density of states, 2 runs (7 atoms, 9×9×9 k-mesh, 16×16×16 k-mesh for the density of states): 28 to 29 s each on 16 vCPUs (AMD EPYC).", "Of these, the runs added for the analysis of the shells (methods run: r²SCAN) used 7.7 vCPU-minutes.", "Of these, the runs added for the analysis of the Fermi level (methods run: r²SCAN) used 7.5 vCPU-minutes.", "A calculation may also rest on runs that weren't added for it."]}}